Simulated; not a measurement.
{"formula": "PtCrSbO6", "space_group": "P4_2nm", "property": "lattice thermal conductivity", "of": {"temperature_K": 300}, "method": {"name": "the phonons' Boltzmann equation with three-phonon, four-phonon and isotope scattering but none by spins, and wave-like tunnelling between branches, on forces from r²SCAN+U", "program": "The DFT code, phono3py 4.13 and FourPhonon 1.3, with our own scripts for the force constants", "known_error": "In our test of r²SCAN near 300 K on 44 crystals that are bonded in three dimensions, it lay typically 13% above single crystals' measured values and 50% above polycrystals', and one in ten was off by a factor of 2. None of those was a metal or a magnet, or held hydrogen."}, "notes": ["The conductivity is a mean over directions, for the perfect lattice as it is at 0 K, whether or not that survives to this temperature.", "The force constants were fitted to the forces in 40 randomly displaced supercells, with Born charges found by perturbation theory with PBEsol+U, on the crystal as relaxed in that, with a U of 2.8 eV on Cr.", "The forces are those of the antiferromagnetic state that was calculated, at 0 K. Heat that the spins carry is left out, and so is their scattering of phonons. That scattering would lower the lattice's part, above all where the spins are disordered. In our test at 300 K, MnF₂, MnO and MnTe, and NiO and Fe₂O₃ with a U, came out at 0.7 to 1.4 times their measured conductivities, but Cr₂O₃ at 3.4 times.", "The strongest bonds set the cubic forces' share, which says little of a loosely held atom.", "The carriers' medians are weighted by the heat that each mode carries, and that of the free path needn't be the product of the other two. These medians follow whichever modes still carry the heat, so more scattering can raise them.", "Branches are counted from the lowest at each wavevector.", "The phonons' mesh has 405 wavevectors, and a listed mode's share of the heat is that of all its equivalent wavevectors together. The modes nearest Γ also stand for the longer waves that the mesh misses, so their shares, and those of the lowest frequencies, depend on the mesh.", "Tunnelling between branches is in the conductivity, and is left out of the shares of the heat and of the medians.", "The grains' walls are taken to scatter every phonon. The values by axis within one grain include tunnelling.", "The crystal is taken as perfectly ordered, and any mixing of its elements on one kind of site, as in a solid solution, would usually lower the conductivity, and greatly if their masses differ widely.", "An element's sites are numbered in the order in which the structure lists them.", "The heat capacity and the diffusivity too are the vibrations' alone.", "Wavevectors q are in the reciprocal axes of the conventional cell.", "The values leave out spin–orbit coupling.", "The remaining notes are on the crystal's structure and ground state.", "In our tests on oxides, the gap in r²SCAN with a U missed measured ones by 0.5 eV on average, and was about as often too wide as too narrow.", "r²SCAN+U can choose the wrong magnetic order, or give one to a crystal that really has none."], "values": {"conductivity_W_per_m_K": 35, "conductivity_by_axis_W_per_m_K": {"a": 31, "b": 31, "c": 43}, "isotopically_pure_conductivity_W_per_m_K": 35, "conductivity_in_100_nm_grains_W_per_m_K": 16, "conductivity_by_axis_within_one_100_nm_grain_W_per_m_K": {"a": 15, "b": 15, "c": 18}, "frequency_below_which_heat_is_carried_in_100_nm_grains_cm-1": {"50%": 114, "90%": 241}, "percent_of_heat_by_the_lowest_three_branches_in_100_nm_grains": 59, "lattice_thermal_diffusivity_mm2_per_s": 13, "isochoric_heat_capacity_MJ_per_m3_K": 2.7, "heat_carriers": {"median_free_path_nm": 130, "median_speed_km_per_s": 3.6, "median_lifetime_ps": 29, "percent_of_heat_capacity_that_carries_half_the_heat": 1.5}, "frequency_below_which_heat_is_carried_cm-1": {"50%": 92, "90%": 166}, "percent_of_heat_by_frequency_cm-1": {"0 to 50": 17, "50 to 75": 23, "75 to 100": 19, "100 to 125": 19, "125 to 150": 9, "150 to 175": 5, "175 to 200": 2, "200 to 225": 1, "225 to 250": 1, "over 250": 4}, "percent_of_heat_by_branch": {"1": 32, "2": 22, "3": 20, "4": 5, "5": 7, "6": 3, "7 to 54": 11}, "modes_that_carry_the_most_heat": [{"branch": 3, "at": "q = (1/9, 0, 1/5)", "equivalent_wavevectors": 8, "frequency_cm-1": 75, "speed_km_per_s": 7.0, "lifetime_ps": 44, "percent_of_heat": 4.1}, {"branch": 3, "at": "q = (0, 0, 1/5)", "equivalent_wavevectors": 2, "frequency_cm-1": 57, "speed_km_per_s": 7.9, "lifetime_ps": 120, "percent_of_heat": 3.6}, {"branch": 1, "at": "q = (1/9, 0, 0)", "equivalent_wavevectors": 4, "frequency_cm-1": 31, "speed_km_per_s": 3.8, "lifetime_ps": 190, "percent_of_heat": 3.2}, {"branch": 1, "at": "q = (1/9, 0, 1/5)", "equivalent_wavevectors": 8, "frequency_cm-1": 39, "speed_km_per_s": 3.6, "lifetime_ps": 120, "percent_of_heat": 3.0}, {"branch": 3, "at": "q = (1/9, 0, 0)", "equivalent_wavevectors": 4, "frequency_cm-1": 47, "speed_km_per_s": 5.7, "lifetime_ps": 53, "percent_of_heat": 2.1}, {"branch": 5, "at": "q = (1/9, 0, 2/5)", "equivalent_wavevectors": 8, "frequency_cm-1": 121, "speed_km_per_s": 6.7, "lifetime_ps": 31, "percent_of_heat": 2.0}, {"branch": 1, "at": "q = (2/9, 1/9, 1/5)", "equivalent_wavevectors": 16, "frequency_cm-1": 60, "speed_km_per_s": 4.2, "lifetime_ps": 38, "percent_of_heat": 1.9}, {"branch": 1, "at": "q = (1/9, 1/9, 1/5)", "equivalent_wavevectors": 8, "frequency_cm-1": 37, "speed_km_per_s": 3.4, "lifetime_ps": 87, "percent_of_heat": 1.8}], "heat_capacity_weighted_anharmonic_linewidth_percent_of_frequency": 0.51, "cubic_forces_at_classical_thermal_displacements_percent_of_harmonic": 13, "four_phonon_percent_of_heat_carrying_phonons_scattering": 7, "tunnelling_percent_of_conductivity": 1}, "structure": {"cell": {"a": 4.579, "c": 9.303}, "sites": [["Pt", "2a", 0, 0, 0], ["Cr", "2a", 0, 0, 0.3335], ["Sb", "2a", 0, 0, 0.6657], ["O", "4c", 0.1924, 0.1924, 0.1694], ["O", "4c", 0.1917, 0.1917, 0.4995], ["O", "4c", 0.194, 0.194, 0.8314]], "relaxed_in": "r²SCAN+U (U = 1 eV on Cr)", "starting_structure": "a calculated one from the Alexandria database"}, "ground_state": {"method": "r²SCAN+U", "program": "dft", "energy_above_hull_meV_per_atom": 0, "magnetic_order": "antiferromagnetic"}, "notes_on_the_results": {"notes": ["The conductivity would be 8% higher without four-phonon scattering, and unchanged in the relaxation-time approximation.", "Our own correction for the longest sound waves, which phono3py's mesh samples poorly, gives 12% of the conductivity.", "By the fitted force constants, the lowest optical mode at Γ is 87 cm⁻¹, moving the atoms mostly perpendicular to c, with 100% of its kinetic energy on O (37% on O1 and 32% on O2); and the lowest mode of the waves that double the cell, at Z, is 65 cm⁻¹, moving the atoms mostly perpendicular to c, with 41% of its kinetic energy on Pt, 28% on Sb, 20% on O and 11% on Cr. A mode can be low because its atoms are heavy, so these shares needn't show which atom is held most loosely.", "A separate calculation of its harmonic spectrum, by frozen waves, found no imaginary mode at its own wavevectors."]}, "run_times": {"this_property": ["Drawing of randomly displaced supercells: 3 s on 4 vCPUs (AMD EPYC).", "r²SCAN+U single point, 44 runs (spin-polarised): from 29 s (144 atoms, 4 k-points) to 3.9 min (180 atoms, 12 k-points) on 16 vCPUs, summing to 66 min.", "PBEsol+U single point (36 atoms, 32 k-points, spin-polarised): 27 s on 4 vCPUs (AMD EPYC).", "PBEsol+U single point (36 atoms, 100 k-points, spin-polarised): 19 s on 16 vCPUs (AMD EPYC).", "PBEsol+U relaxation (36 atoms, 32 k-points, spin-polarised, 6 steps): 19 s on 16 vCPUs (AMD EPYC).", "PBEsol+U single point with band energies, 2 runs (36 atoms, 100 k-points, spin-polarised): 31 s (bands at 18 k-points) and 44 s (bands at 40 k-points) on 16 vCPUs (AMD EPYC).", "PBEsol+U DFPT permittivity and Born charges with their ground state (36 atoms, 75 k-points, further k-points of its own for the field's response, spin-polarised): 1.9 min on 16 vCPUs (AMD EPYC).", "phono3py and FourPhonon, phonon Boltzmann transport with three-phonon scattering and randomly sampled four-phonon processes, after a fit of force constants to given forces (18 atoms, 405 three-phonon q-points): 3.1 min on 16 vCPUs (AMD EPYC).", "Together these used 19 vCPU-hours."]}}